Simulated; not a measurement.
{"formula": "Ba2CaZn3", "space_group": "Cmmm", "property": "plasma frequency and Fermi velocity", "method": {"name": "r²SCAN", "program": "The DFT code and BoltzTraP2 26.3.1", "known_error": "In our tests on 28 metals, its plasma frequencies missed the measured ones by 13% in the median and were mostly too high, most of all in the magnets Fe and FeSn, at 1.7 and 2.6 times the measured."}, "notes": ["BoltzTraP2 interpolated the bands from 1734 irreducible k-points. The sums over the Fermi surface are at 300 K, without spin–orbit coupling. The plasma frequency is Drude's, unscreened. All electrons are taken to have one mean free path λ, which isn't calculated. Correlations that make electrons heavier are left out."], "values": {"plasma_frequency_eV": 3.08, "rms_fermi_velocity_1e5_m_per_s": 3.98, "resistivity_times_mean_free_path_1e-16_ohm_m2": 21.9, "lowest_plasma_frequency_eV": 2.79, "highest_plasma_frequency_eV": 3.27, "resistivity_times_mean_free_path_along_best_axis_1e-16_ohm_m2": 18.9, "resistivity_times_mean_free_path_along_worst_axis_1e-16_ohm_m2": 26.4}, "structure": {"cell": {"a": 5.587, "b": 16.83, "c": 7.786}, "sites": [["Ba", "2a", 0, 0, 0], ["Ba", "2d", 0, 0, 0.5], ["Ba", "4i", 0, 0.3336, 0], ["Ca", "4j", 0, 0.3332, 0.5], ["Zn", "4l", 0, 0.5, 0.2698], ["Zn", "8n", 0, 0.1741, 0.2926]], "relaxed_in": "r²SCAN", "starting_structure": "a calculated one from the Alexandria database"}, "ground_state": {"method": "r²SCAN", "program": "dft", "energy_above_hull_meV_per_atom": 75, "magnetic_order": "none"}, "notes_on_the_results": {"notes": ["The plasma frequency is 3.27 eV along a, 3.15 along b and 2.79 along c, with a root mean square of 3.08. On their own k-mesh, these sums have 0.70 states per eV and atom at the Fermi level.", "The resistivity times λ is 18.9 × 10⁻¹⁶ Ω m² along a, 21.7 along b and 26.4 along c, with a harmonic mean of 21.9."]}, "run_times": {"this_property": ["r²SCAN single point with band energies, 9 runs (12 atoms, 144 k-points): from 9 s (bands at 45 k-points) to 77 s (bands at 1,734 k-points) on 16 vCPUs (AMD EPYC), summing to 4.3 min.", "BoltzTraP2, band interpolation and Boltzmann transport, 5 runs (12 atoms, 9 bands): from 2 s (45 irreducible k-points) to 16 s (1,734 irreducible k-points) on 4 vCPUs (AMD EPYC), summing to 28 s.", "Together these used 71 vCPU-minutes."]}}